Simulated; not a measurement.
{"formula": "K2Ni3Se4", "space_group": "Fddd", "property": "elastic stiffness", "method": {"name": "r²SCAN, from the stresses under strains of about 1% with the atoms relaxed, at 0 K", "program": "dft", "known_error": "In our tests of r²SCAN on semiconductors and insulators without moments, the bulk modulus was typically 6% from the measured one (167 crystals), and the shear modulus 4%, mostly too high (57)."}, "notes": ["The constants are the independent ones, in Voigt's notation, with x along a and y in the plane of a and b.", "The first three moduli are a polycrystal's, as Hill's means of Reuss's and Voigt's bounds, and they give the sound speeds and the Debye temperature. The hydrostatic bulk modulus is a single crystal's, in the limit of zero pressure. The minimum conductivity is Cahill's estimate of what vibrations alone would carry in the same solid fully disordered, at high temperature, and isn't the crystal's.", "An elastically stable crystal can still have unstable vibrations."], "structure": {"origin_choice": 2, "cell": {"a": 6.006, "b": 10.458, "c": 26.767}, "sites": [["K", "16g", 0.125, 0.125, 0.5497], ["Ni", "8a", 0.125, 0.125, 0.125], ["Ni", "16g", 0.125, 0.125, 0.3743], ["Se", "32h", 0.1204, 0.2917, 0.0675]], "relaxed_in": "r²SCAN", "starting_structure": "a calculated one from the Materials Project"}, "values": {"bulk_modulus_GPa": 26.4, "shear_modulus_GPa": 11.1, "young_modulus_GPa": 29.3, "poisson_ratio": 0.32, "elastically_stable": true, "elastic_constants_GPa": {"C11": 62.7, "C12": 39.2, "C13": 12.0, "C22": 60.9, "C23": 9.6, "C33": 27.5, "C44": 9.2, "C55": 7.5, "C66": 12.6}, "density_g_per_cm3": 4.51, "hydrostatic_bulk_modulus_GPa": 22.5, "bulk_modulus_bounds_GPa": [22.5, 30.3], "shear_modulus_bounds_GPa": [10.4, 11.9], "universal_anisotropy_index": 1.1, "bulk_over_shear_modulus": 2.37, "young_moduli_along_x_y_z_GPa": [36.2, 36.2, 25.1], "linear_compressibilities_along_x_y_z_per_TPa": [4.64, 8.49, 31.4], "longitudinal_sound_speed_km_per_s": 3.03, "transverse_sound_speed_km_per_s": 1.57, "mean_sound_speed_km_per_s": 1.76, "debye_temperature_K": 183, "minimum_lattice_thermal_conductivity_W_per_m_K": 0.42}, "ground_state": {"method": "r²SCAN", "program": "dft", "energy_above_hull_meV_per_atom": 0, "magnetic_order": "none"}, "notes_on_the_results": {"notes": ["The remaining notes are on the crystal's structure and ground state.", "At its size, the gap in r²SCAN is typically 20 to 40% too narrow, by our tests, and can be under half the real one."]}, "run_times": {"this_property": ["r²SCAN relaxation in a fixed cell for the elastic constants, 7 runs (18 atoms, 120 k-points): from 16 s (1 step) to 56 s (4 steps) on 16 vCPUs (AMD EPYC), summing to 4.7 min.", "r²SCAN single point for the elastic constants (18 atoms, 120 k-points): 38 s on 4 vCPUs (AMD EPYC).", "Together these used 78 vCPU-minutes."]}}